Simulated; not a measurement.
{"formula": "MgNiRhSb", "space_group": "F-43m", "property": "Bader charges", "method": {"name": "r²SCAN, with Bader's analysis of the density", "program": "our DFT code", "known_error": "In our tests on over 100 crystals, our DFT code's and VASP's mean charges of an element differed by 0.01 e in the median, and by about 0.3 e at most, in perchlorates, where our DFT code's match a calculation with all the electrons."}, "notes": ["A Bader charge is not an oxidation state: in a salt it's usually smaller, and in an alloy it also counts how the atoms share the space.", "Our own script averages the atoms' charges, and gives any maximum of the density on a bond between two like atoms of a non-metal or metalloid to those atoms.", "Electrons between the atoms, as in an electride, count as an atom's unless the density has a maximum there.", "The values leave out spin–orbit coupling."], "values": {"mean_charges_e": {"Mg": 1.62, "Ni": -0.4, "Rh": -1.17, "Sb": -0.05}, "mean_basin_volumes_Å3": {"Mg": 5.2, "Ni": 14.7, "Rh": 20.4, "Sb": 20.1}}, "structure": {"cell": {"a": 6.226}, "sites": [["Mg", "4a", 0, 0, 0], ["Ni", "4c", 0.25, 0.25, 0.25], ["Rh", "4d", 0.75, 0.75, 0.75], ["Sb", "4b", 0.5, 0.5, 0.5]], "relaxed_in": "r²SCAN", "starting_structure": "a calculated one from the Open Quantum Materials Database"}, "ground_state": {"method": "r²SCAN", "program": "our DFT code", "energy_above_hull_meV_per_atom": 143, "magnetic_order": "none"}, "run_times": {"this_property": ["Our DFT code, r²SCAN single point with Bader charges (4 atoms, 15×15×15 k-mesh): 22 s on 4 vCPUs (Intel Xeon)."]}}